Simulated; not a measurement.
{"material": "Ni on AlN(0001)", "family": "contacts to nitride semiconductors", "design": {"semiconductor": "AlN", "face": "(0001)", "contact": "Ni"}, "name": "Ni on AlN(0001)", "semiconductor": "AlN", "semiconductor_face": "(0001)", "contact": "Ni", "contact_structure": "fcc", "contact_space_group": "Fm-3m", "spin": "collinear, started from parallel moments", "terminating_element": null, "segregated_element": null, "method": "Periodic cells of alternating semiconductor and contact, each with two interfaces and its own orientation of the contact, which takes the strain. The learned potential PET-MAD chose each cell's endings and arrangement. Our DFT code then relaxed all but the semiconductor's middle in r²SCAN (PAW, 480 eV). A barrier joins r²SCAN's Fermi level to the bulk's HSE06 band edges through the electrostatic potential in that middle, with spin–orbit coupling in the valence edge. It is the named face's, and the interface energy is the mean of that face's and the opposite one's. The interface energy is against the bulk semiconductor and the strained contact, whose strain energy is r²SCAN's, at the chemical potentials given, which are in the middle of any range that is left free, and against the pure element for any added atoms. What any stress in that crystal adds to their difference is taken out. The comparison with measurements doesn't test that strain energy. The interface energy with no reservoir has each cell at the potentials that favour it least, of those that the two crystals allow. A relaxation has settled once its forces are under 0.12 eV/Å and the next step promises under 0.03 eV, or once they are under 0.35 eV/Å and two steps have gained under 0.03 eV.", "check_against_measurements": {"summary": "This method failed its comparison with measurements on such contacts. Against published electron barriers of 13 contacts on GaN and AlN, it was 1.16 eV off (root mean square), though studies of n-type and p-type layers differ by more than that among themselves. Within one study, the difference between two contacts was 1.00 eV off, which is worse than the 0.42 eV of predicting none. AlGaN₂, BN, most compounds and interface energies are unchecked. That comparison came before the search was made to favour stoichiometric faces, and a rerun of most of its cases was still worse than predicting none. The calculated gaps of GaN and AlN are 3.15 and 5.61 eV, against a measured 3.43 (Liu et al., MRS Proceedings) and 6.02 (Physical Review B 82, 075208, 2010). So these values are this method's, and aren't known to be a real contact's.", "properties": {}}, "notes": ["on this polar face the barrier is rough, as the potential's slope in the semiconductor's middle is followed in a straight line to the face", "every interface is clean and at 0 K; the search lets the outer 3 to 4 Å of each crystal mix, which for a reactive metal can take up most or all of the contact, as that may be only 11 Å thick", "the search is short and can miss the lowest arrangement, and the barriers have no image lowering or band bending", "the k-mesh is shifted to leave out the zone's centre, so states at a band's very edge aren't sampled; a negative barrier means that the Fermi level lies in the band, and its size is rough", "VASP supplied the band edges' small steps from the k-mesh to the true extrema, and the spin–orbit shift", "in choosing the cells, any more or less N than a stoichiometric face has was priced at whichever end of the semiconductor's range of chemical potentials favours it least", "the search could add or remove outer atoms, so the element that meets the contact needn't be the one that usually ends this face"], "electron_barrier_eV": 3.09, "hole_barrier_eV": 2.51, "hse06_band_gap_eV": 5.61, "interface_energy_J_per_m2": 2.45, "interface_energy_with_no_reservoir_J_per_m2": 2.45, "values_are": "means over the cells", "cells_without_a_result": 0, "barrier_standard_error_eV": 0.23, "barrier_standard_error_is": "from these cells' scatter", "chemical_potentials_against_the_elements_eV": {"Al": -1.63, "N": -1.63, "Ni": 0.0}, "cells": [{"contact_face": "(111)", "contact_strains_percent": [-3.5, -3.5], "area_angstrom2": 58.5, "formula": "Al63N63Ni84", "electron_barrier_eV": 3.3, "hole_barrier_eV": 2.31, "interface_energy_J_per_m2": 2.27, "rough_electron_barrier_at_the_opposite_face_eV": 3.24, "k_mesh": [4, 4, 1], "largest_force_eV_per_angstrom": 0.1, "relaxation_settled": true, "thickest_mixed_layer_angstrom": 0.0, "contact_atoms": 84, "contact_atoms_over_3.6_angstrom_from_the_semiconductors": 60, "structure_from_the_learned_potential": {"lattice_angstrom": [[-1.553, 8.069, 0.0], [-6.212, -5.38, 0.0], [0.39, -2.897, 36.927]], "species": ["Ni", "Ni", "Ni", "Ni", "Ni", "Ni", "Ni", "Ni", "Ni", "Ni", "Ni", "Ni", "Ni", "Ni", "Ni", "Ni", "Ni", "Ni", "Ni", "Ni", "Ni", "Ni", "Ni", "Ni", "N", "N", "N", "N", "N", "N", "N", "Al", "Al", "Al", "Al", "Al", "Al", "Al", "N", "N", "N", "N", "N", "N", "N", "Al", "Al", "Al", "Al", "Al", "Al", "Al", "N", "N", "N", "N", "N", "N", "N", "Al", "Al", "Al", "Al", "Al", "Al", "Al", "N", "N", "N", "N", "N", "N", "N", "Al", "Al", "Al", "Al", "Al", "Al", "Al", "N", "N", "N", "N", "N", "N", "N", "Al", "Al", "Al", "Al", "Al", "Al", "Al", "N", "N", "N", "N", "N", "N", "N", "Al", "Al", "Al", "Al", "Al", "Al", "Al", "N", "N", "N", "N", "N", "N", "N", "Al", "Al", "Al", "Al", "Al", "Al", "Al", "N", "N", "N", "N", "N", "N", "N", "Al", "Al", "Al", "Al", "Al", "Al", "Al", "N", "N", "N", "N", "N", "N", "N", "Al", "Al", "Al", "Al", "Al", "Al", "Al", "Ni", "Ni", "Ni", "Ni", "Ni", "Ni", "Ni", "Ni", "Ni", "Ni", "Ni", "Ni", "Ni", "Ni", "Ni", "Ni", "Ni", "Ni", "Ni", "Ni", "Ni", "Ni", "Ni", "Ni", "Ni", "Ni", "Ni", "Ni", "Ni", "Ni", "Ni", "Ni", "Ni", "Ni", "Ni", "Ni", "Ni", "Ni", "Ni", "Ni", "Ni", "Ni", "Ni", "Ni", "Ni", "Ni", "Ni", "Ni", "Ni", "Ni", "Ni", "Ni", "Ni", "Ni", "Ni", "Ni", "Ni", "Ni", "Ni", "Ni"], "cartesian_positions_angstrom": [[-4.501, 1.155, -14.215], [-6.841, 0.703, -14.198], [-2.965, 5.646, -14.188], [-6.089, 2.962, -14.187], [-3.74, 3.42, -14.179], [-2.956, -0.638, -14.159], [-0.646, -0.166, -14.153], [-2.184, 1.629, -14.116], [-3.754, -2.878, -14.108], [-5.284, -1.084, -14.069], [-1.404, 3.862, -14.057], [-6.077, -3.313, -14.032], [-5.808, 1.593, -12.268], [-1.921, 6.555, -12.21], [-3.515, 2.108, -12.181], [-5.061, 3.793, -12.128], [-2.675, -2.014, -12.119], [-4.195, -0.199, -12.1], [-1.983, 0.287, -12.079], [-2.694, 4.372, -12.068], [-5.881, -4.713, -12.03], [-6.514, -0.585, -12.008], [-5.008, -2.481, -11.967], [-1.192, 2.559, -11.968], [-4.65, 2.691, -10.368], [-3.113, 0.006, -10.326], [-3.117, 5.353, -10.317], [-7.74, 2.701, -10.218], [-6.223, -0.011, -10.182], [-4.664, -2.686, -10.106], [-1.541, 2.675, -10.102], [-1.544, -0.907, -9.722], [-6.201, 1.791, -9.683], [-3.108, 1.79, -9.672], [-4.658, 4.474, -9.669], [-1.559, 4.476, -9.642], [-4.664, -0.896, -9.643], [-6.205, -3.592, -9.602], [-1.558, -0.902, -7.815], [-6.201, 1.797, -7.786], [-3.122, 1.787, -7.781], [-4.65, 4.47, -7.777], [-4.648, -0.886, -7.755], [-1.564, 4.493, -7.752], [-6.212, -3.595, -7.717], [-1.554, 8.058, -7.176], [-1.561, 2.69, -7.173], [-6.211, 0.004, -7.173], [-4.653, -2.691, -7.171], [-3.111, 5.383, -7.168], [-3.099, -0.0, -7.169], [-4.66, 2.686, -7.161], [-4.654, -2.69, -5.274], [-6.211, 0.001, -5.276], [-3.099, 0.0, -5.277], [-4.66, 2.688, -5.272], [-0.002, -0.011, -5.279], [-1.56, 2.69, -5.275], [-3.11, 5.383, -5.276], [-6.213, -3.589, -4.687], [-1.554, 4.483, -4.68], [-4.657, -0.897, -4.68], [-6.214, 1.79, -4.675], [-1.553, -0.898, -4.672], [-3.106, 1.792, -4.674], [-4.659, 4.483, -4.674], [-6.212, -3.586, -2.781], [-1.553, 4.483, -2.781], [-4.659, -0.897, -2.781], [-6.212, 1.793, -2.781], [-1.553, -0.897, -2.781], [-3.106, 1.793, -2.781], [-4.659, 4.483, -2.781], [-4.659, -2.69, -2.193], [-6.212, 0.0, -2.193], [-3.106, 0.0, -2.193], [-4.659, 2.69, -2.193], [0.0, 0.0, -2.193], [-1.553, 2.69, -2.193], [-3.106, 5.38, -2.193], [-4.659, -2.69, -0.294], [-6.212, 0.0, -0.294], [-3.106, 0.0, -0.294], [-4.659, 2.69, -0.294], [0.0, 0.0, -0.294], [-1.553, 2.69, -0.294], [-3.106, 5.38, -0.294], [-6.212, -3.586, 0.294], [-1.553, 4.483, 0.294], [-4.659, -0.897, 0.294], [-6.212, 1.793, 0.294], [-1.553, -0.897, 0.294], [-3.106, 1.793, 0.294], [-4.659, 4.483, 0.294], [-6.212, -3.586, 2.193], [-1.553, 4.483, 2.193], [-4.659, -0.897, 2.193], [-6.212, 1.793, 2.193], [-1.553, -0.897, 2.193], [-3.106, 1.793, 2.193], [-4.659, 4.483, 2.193], [-4.659, -2.69, 2.781], [-6.212, 0.0, 2.781], [-3.106, 0.0, 2.781], [-4.659, 2.69, 2.781], [0.0, 0.0, 2.781], [-1.553, 2.69, 2.781], [-3.106, 5.38, 2.781], [-4.659, -2.69, 4.684], [-6.212, 0.0, 4.684], [-3.105, 0.0, 4.684], [-4.659, 2.69, 4.684], [-0.001, 0.001, 4.684], [-1.552, 2.69, 4.684], [-3.106, 5.38, 4.684], [-6.212, -3.586, 5.273], [-1.554, 4.483, 5.27], [-4.659, -0.897, 5.269], [-6.213, 1.794, 5.269], [-1.552, -0.896, 5.27], [-3.105, 1.794, 5.269], [-4.659, 4.484, 5.27], [-6.213, 1.796, 7.173], [-3.104, 1.795, 7.173], [-4.659, -0.896, 7.174], [-1.552, -0.896, 7.176], [-4.658, 4.486, 7.176], [-1.553, 4.485, 7.176], [-6.212, -3.584, 7.181], [-4.658, 2.691, 7.75], [-3.106, 0.002, 7.75], [-6.211, 0.002, 7.751], [-3.105, 5.382, 7.754], [-4.658, -2.688, 7.76], [-1.553, 2.693, 7.761], [0.0, 0.002, 7.76], [-4.663, 2.689, 9.661], [-3.106, 0.003, 9.662], [-6.211, -0.001, 9.663], [-3.107, 5.381, 9.676], [-4.655, -2.691, 9.678], [-1.556, 2.696, 9.679], [-0.005, -0.003, 9.678], [-1.566, -0.896, 10.292], [-6.214, -3.586, 10.297], [-4.654, 4.472, 10.292], [-1.548, 4.495, 10.294], [-4.653, -0.89, 10.296], [-3.118, 1.797, 10.298], [-6.211, 1.785, 10.298], [-3.087, 5.435, 12.434], [-3.088, -0.834, 12.516], [-6.964, 0.497, 12.52], [-3.869, 3.19, 12.521], [-4.641, 0.952, 12.528], [-0.75, -0.379, 12.59], [-6.202, 2.75, 12.601], [-3.881, -3.082, 12.593], [-2.302, 1.406, 12.61], [-1.527, 3.628, 12.608], [-5.419, -1.3, 12.612], [-6.194, -3.531, 12.706], [-2.052, 6.322, 14.571], [-2.822, -2.175, 14.569], [-2.843, 4.095, 14.576], [-5.938, 1.394, 14.603], [-3.615, 1.855, 14.604], [-4.376, -0.386, 14.602], [-5.163, 3.649, 14.62], [-2.048, 0.056, 14.62], [-6.716, -0.845, 14.625], [-5.933, -4.883, 14.68], [-5.154, -2.627, 14.679], [-1.286, 2.298, 14.682], [-7.232, 1.842, 16.671], [-6.456, -2.183, 16.688], [-1.022, 0.952, 16.696], [-1.789, -1.287, 16.643], [-4.125, 4.549, 16.64], [-1.799, 4.988, 16.642], [-2.584, 2.754, 16.661], [-3.349, 0.512, 16.646], [-4.114, -1.729, 16.656], [-4.9, -3.977, 16.694], [-4.909, 2.302, 16.651], [-5.677, 0.057, 16.647], [-0.759, -0.389, 18.726], [-1.541, 3.645, 18.694], [-2.32, 1.406, 18.704], [-3.084, -0.832, 18.686], [-3.862, -3.075, 18.7], [-3.086, 5.443, 18.688], [-3.874, 3.202, 18.692], [-4.648, 0.96, 18.688], [-5.416, -1.286, 18.688], [-6.197, -3.531, 18.727], [-6.2, 2.75, 18.726], [-6.973, 0.507, 18.7], [-2.052, 0.066, 20.755], [-2.832, 4.099, 20.72], [-3.621, 1.859, 20.73], [-4.386, -0.385, 20.706], [-5.157, -2.637, 20.731], [-2.82, -2.175, 20.724], [-5.165, 3.651, 20.76], [-5.946, 1.412, 20.762], [-6.717, -0.838, 20.715], [-1.282, 2.294, 20.741], [-5.938, -4.87, 20.806], [-2.05, 6.344, 20.769]]}, "structure_relaxed_in_r2scan": {"lattice_angstrom": [[-1.553, 8.069, 0.0], [-6.212, -5.38, 0.0], [0.422, -2.926, 37.069]], "species": ["Ni", "Ni", "Ni", "Ni", "Ni", "Ni", "Ni", "Ni", "Ni", "Ni", "Ni", "Ni", "Ni", "Ni", "Ni", "Ni", "Ni", "Ni", "Ni", "Ni", "Ni", "Ni", "Ni", "Ni", "N", "N", "N", "N", "N", "N", "N", "Al", "Al", "Al", "Al", "Al", "Al", "Al", "N", "N", "N", "N", "N", "N", "N", "Al", "Al", "Al", "Al", "Al", "Al", "Al", "N", "N", "N", "N", "N", "N", "N", "Al", "Al", "Al", "Al", "Al", "Al", "Al", "N", "N", "N", "N", "N", "N", "N", "Al", "Al", "Al", "Al", "Al", "Al", "Al", "N", "N", "N", "N", "N", "N", "N", "Al", "Al", "Al", "Al", "Al", "Al", "Al", "N", "N", "N", "N", "N", "N", "N", "Al", "Al", "Al", "Al", "Al", "Al", "Al", "N", "N", "N", "N", "N", "N", "N", "Al", "Al", "Al", "Al", "Al", "Al", "Al", "N", "N", "N", "N", "N", "N", "N", "Al", "Al", "Al", "Al", "Al", "Al", "Al", "N", "N", "N", "N", "N", "N", "N", "Al", "Al", "Al", "Al", "Al", "Al", "Al", "Ni", "Ni", "Ni", "Ni", "Ni", "Ni", "Ni", "Ni", "Ni", "Ni", "Ni", "Ni", "Ni", "Ni", "Ni", "Ni", "Ni", "Ni", "Ni", "Ni", "Ni", "Ni", "Ni", "Ni", "Ni", "Ni", "Ni", "Ni", "Ni", "Ni", "Ni", "Ni", "Ni", "Ni", "Ni", "Ni", "Ni", "Ni", "Ni", "Ni", "Ni", "Ni", "Ni", "Ni", "Ni", "Ni", "Ni", "Ni", "Ni", "Ni", "Ni", "Ni", "Ni", "Ni", "Ni", "Ni", "Ni", "Ni", "Ni", "Ni"], "cartesian_positions_angstrom": [[-4.502, 1.168, -14.281], [-6.833, 0.725, -14.236], [-2.956, 5.661, -14.242], [-6.078, 2.983, -14.249], [-3.726, 3.433, -14.247], [-2.957, -0.624, -14.216], [-0.638, -0.152, -14.202], [-2.18, 1.638, -14.182], [-3.742, -2.86, -14.171], [-5.286, -1.072, -14.136], [-1.396, 3.875, -14.129], [-6.069, -3.3, -14.115], [-5.787, 1.613, -12.32], [-1.906, 6.564, -12.244], [-3.505, 2.115, -12.25], [-5.043, 3.809, -12.19], [-2.664, -2.0, -12.176], [-4.183, -0.176, -12.15], [-1.969, 0.294, -12.137], [-2.697, 4.377, -12.123], [-5.857, -4.706, -12.077], [-6.514, -0.568, -12.05], [-4.997, -2.455, -12.035], [-1.182, 2.558, -12.042], [-4.655, 2.686, -10.35], [-3.114, 0.002, -10.293], [-3.115, 5.366, -10.292], [-7.755, 2.698, -10.205], [-6.222, -0.007, -10.167], [-4.666, -2.688, -10.121], [-1.545, 2.681, -10.121], [-1.553, -0.902, -9.693], [-6.21, 1.793, -9.672], [-3.107, 1.791, -9.673], [-4.66, 4.477, -9.672], [-1.558, 4.48, -9.644], [-4.664, -0.899, -9.644], [-6.212, -3.588, -9.616], [-1.559, -0.903, -7.782], [-6.204, 1.797, -7.764], [-3.12, 1.787, -7.765], [-4.651, 4.47, -7.765], [-4.651, -0.891, -7.74], [-1.564, 4.49, -7.739], [-6.214, -3.594, -7.715], [-1.554, 8.061, -7.173], [-1.561, 2.689, -7.175], [-6.211, 0.002, -7.174], [-4.655, -2.693, -7.174], [-3.112, 5.379, -7.166], [-3.104, -0.0, -7.167], [-4.66, 2.686, -7.162], [-4.655, -2.691, -5.269], [-6.212, -0.0, -5.27], [-3.101, 0.001, -5.268], [-4.66, 2.689, -5.264], [-0.002, -0.009, -5.27], [-1.558, 2.689, -5.269], [-3.11, 5.382, -5.267], [-6.213, -3.588, -4.69], [-1.554, 4.483, -4.685], [-4.658, -0.898, -4.685], [-6.213, 1.79, -4.68], [-1.553, -0.898, -4.677], [-3.106, 1.793, -4.679], [-4.66, 4.483, -4.679], [-6.212, -3.586, -2.781], [-1.553, 4.483, -2.781], [-4.659, -0.897, -2.781], [-6.212, 1.793, -2.781], [-1.553, -0.897, -2.781], [-3.106, 1.793, -2.781], [-4.659, 4.483, -2.781], [-4.659, -2.69, -2.193], [-6.212, 0.0, -2.193], [-3.106, 0.0, -2.193], [-4.659, 2.69, -2.193], [0.0, 0.0, -2.193], [-1.553, 2.69, -2.193], [-3.106, 5.38, -2.193], [-4.659, -2.69, -0.294], [-6.212, 0.0, -0.294], [-3.106, 0.0, -0.294], [-4.659, 2.69, -0.294], [0.0, 0.0, -0.294], [-1.553, 2.69, -0.294], [-3.106, 5.38, -0.294], [-6.212, -3.586, 0.294], [-1.553, 4.483, 0.294], [-4.659, -0.897, 0.294], [-6.212, 1.793, 0.294], [-1.553, -0.897, 0.294], [-3.106, 1.793, 0.294], [-4.659, 4.483, 0.294], [-6.212, -3.586, 2.193], [-1.553, 4.483, 2.193], [-4.659, -0.897, 2.193], [-6.212, 1.793, 2.193], [-1.553, -0.897, 2.193], [-3.106, 1.793, 2.193], [-4.659, 4.483, 2.193], [-4.659, -2.69, 2.781], [-6.212, 0.0, 2.781], [-3.106, 0.0, 2.781], [-4.659, 2.69, 2.781], [0.0, 0.0, 2.781], [-1.553, 2.69, 2.781], [-3.106, 5.38, 2.781], [-4.659, -2.689, 4.677], [-6.212, 0.001, 4.677], [-3.106, 0.001, 4.677], [-4.658, 2.691, 4.677], [-0.0, 0.001, 4.677], [-1.552, 2.691, 4.677], [-3.106, 5.38, 4.677], [-6.212, -3.585, 5.27], [-1.553, 4.484, 5.268], [-4.659, -0.896, 5.268], [-6.212, 1.795, 5.267], [-1.552, -0.896, 5.268], [-3.105, 1.794, 5.268], [-4.659, 4.484, 5.268], [-6.212, 1.796, 7.163], [-3.105, 1.795, 7.164], [-4.659, -0.896, 7.163], [-1.552, -0.895, 7.165], [-4.658, 4.485, 7.165], [-1.553, 4.485, 7.165], [-6.212, -3.584, 7.166], [-4.658, 2.691, 7.754], [-3.106, 0.002, 7.754], [-6.211, 0.003, 7.754], [-3.105, 5.382, 7.755], [-4.658, -2.688, 7.759], [-1.553, 2.692, 7.76], [0.0, 0.002, 7.759], [-4.66, 2.691, 9.652], [-3.106, 0.005, 9.651], [-6.208, 0.003, 9.65], [-3.105, 5.382, 9.658], [-4.656, -2.688, 9.659], [-1.554, 2.696, 9.66], [-0.001, 0.001, 9.659], [-1.561, -0.894, 10.284], [-6.212, -3.585, 10.286], [-4.654, 4.478, 10.284], [-1.546, 4.495, 10.286], [-4.653, -0.89, 10.294], [-3.112, 1.799, 10.295], [-6.211, 1.79, 10.298], [-3.115, 5.448, 12.516], [-3.116, -0.819, 12.561], [-6.992, 0.514, 12.568], [-3.897, 3.205, 12.575], [-4.668, 0.967, 12.558], [-0.778, -0.366, 12.62], [-6.226, 2.763, 12.63], [-3.907, -3.067, 12.614], [-2.333, 1.42, 12.639], [-1.556, 3.644, 12.635], [-5.445, -1.281, 12.637], [-6.221, -3.518, 12.706], [-2.073, 6.336, 14.635], [-2.842, -2.171, 14.627], [-2.856, 4.106, 14.64], [-5.956, 1.407, 14.644], [-3.632, 1.863, 14.648], [-4.397, -0.378, 14.645], [-5.179, 3.658, 14.658], [-2.071, 0.064, 14.659], [-6.734, -0.831, 14.662], [-5.955, -4.87, 14.703], [-5.174, -2.62, 14.698], [-1.302, 2.309, 14.705], [-7.235, 1.849, 16.715], [-6.457, -2.178, 16.726], [-1.023, 0.957, 16.729], [-1.795, -1.285, 16.704], [-4.127, 4.55, 16.701], [-1.801, 4.992, 16.701], [-2.582, 2.757, 16.713], [-3.352, 0.513, 16.696], [-4.121, -1.727, 16.704], [-4.902, -3.973, 16.726], [-4.908, 2.305, 16.708], [-5.68, 0.062, 16.696], [-0.746, -0.391, 18.776], [-1.527, 3.642, 18.758], [-2.306, 1.402, 18.756], [-3.073, -0.837, 18.747], [-3.851, -3.08, 18.753], [-3.074, 5.44, 18.76], [-3.859, 3.197, 18.759], [-4.634, 0.956, 18.752], [-5.405, -1.288, 18.747], [-6.185, -3.534, 18.777], [-6.186, 2.748, 18.774], [-6.959, 0.506, 18.755], [-2.023, 0.053, 20.816], [-2.804, 4.09, 20.798], [-3.587, 1.848, 20.803], [-4.358, -0.394, 20.775], [-5.134, -2.644, 20.799], [-2.797, -2.188, 20.799], [-5.138, 3.639, 20.825], [-5.916, 1.402, 20.828], [-6.69, -0.843, 20.79], [-1.251, 2.288, 20.816], [-5.911, -4.881, 20.853], [-2.023, 6.332, 20.833]]}}, {"contact_face": "(110)", "contact_strains_percent": [1.6, -3.8], "area_angstrom2": 66.8, "formula": "Al72N72Ni81", "electron_barrier_eV": 2.63, "hole_barrier_eV": 2.98, "interface_energy_J_per_m2": 2.82, "rough_electron_barrier_at_the_opposite_face_eV": 3.47, "k_mesh": [4, 4, 1], "largest_force_eV_per_angstrom": 0.102, "relaxation_settled": true, "thickest_mixed_layer_angstrom": 0.0, "contact_atoms": 81, "contact_atoms_over_3.6_angstrom_from_the_semiconductors": 50, "structure_from_the_learned_potential": {"lattice_angstrom": [[-1.553, 8.069, 0.0], [-7.765, -2.69, 0.0], [3.568, -1.916, 35.417]], "species": ["Ni", "Ni", "Ni", "Ni", "Ni", "Ni", "Ni", "Ni", "Ni", "Ni", "Ni", "Ni", "Ni", "Ni", "Ni", "Ni", "Ni", "Ni", "Ni", "Ni", "Ni", "Ni", "Ni", "Ni", "N", "N", "N", "N", "N", "N", "N", "N", "Al", "Al", "Al", "Al", "Al", "Al", "Al", "Al", "N", "N", "N", "N", "N", "N", "N", "N", "Al", "Al", "Al", "Al", "Al", "Al", "Al", "Al", "N", "N", "N", "N", "N", "N", "N", "N", "Al", "Al", "Al", "Al", "Al", "Al", "Al", "Al", "N", "N", "N", "N", "N", "N", "N", "N", "Al", "Al", "Al", "Al", "Al", "Al", "Al", "Al", "N", "N", "N", "N", "N", "N", "N", "N", "Al", "Al", "Al", "Al", "Al", "Al", "Al", "Al", "N", "N", "N", "N", "N", "N", "N", "N", "Al", "Al", "Al", "Al", "Al", "Al", "Al", "Al", "N", "N", "N", "N", "N", "N", "N", "N", "Al", "Al", "Al", "Al", "Al", "Al", "Al", "Al", "N", "N", "N", "N", "N", "N", "N", "N", "Al", "Al", "Al", "Al", "Al", "Al", "Al", "Al", "N", "N", "N", "N", "N", "N", "N", "N", "Al", "Al", "Al", "Al", "Al", "Al", "Al", "Al", "Ni", "Ni", "Ni", "Ni", "Ni", "Ni", "Ni", "Ni", "Ni", "Ni", "Ni", "Ni", "Ni", "Ni", "Ni", "Ni", "Ni", "Ni", "Ni", "Ni", "Ni", "Ni", "Ni", "Ni", "Ni", "Ni", "Ni", "Ni", "Ni", "Ni", "Ni", "Ni", "Ni", "Ni", "Ni", "Ni", "Ni", "Ni", "Ni", "Ni", "Ni", "Ni", "Ni", "Ni", "Ni", "Ni", "Ni", "Ni", "Ni", "Ni", "Ni", "Ni", "Ni", "Ni", "Ni", "Ni", "Ni"], "cartesian_positions_angstrom": [[-6.185, 0.031, -14.495], [-8.388, 5.668, -14.461], [-5.54, 2.416, -14.443], [-1.67, 3.691, -14.412], [-4.477, 7.055, -14.404], [-2.28, 1.33, -14.383], [-1.197, 5.994, -14.314], [-4.962, 4.753, -14.27], [-6.992, 4.046, -13.28], [-4.988, -1.587, -13.278], [-7.419, 1.654, -13.254], [-8.063, -0.766, -13.243], [-4.266, 0.798, -13.224], [-3.567, 3.118, -13.17], [-2.55, 7.578, -13.171], [-3.132, 5.344, -12.164], [-1.525, 3.52, -12.049], [-3.107, -0.843, -12.046], [-6.187, 0.046, -12.026], [-5.454, 2.581, -11.991], [-8.465, 5.572, -11.972], [-5.474, 5.009, -11.905], [-8.568, 3.115, -11.876], [-2.123, 1.258, -11.812], [-3.041, 0.019, -10.321], [-1.601, 2.659, -10.307], [-3.113, 5.366, -10.226], [-9.246, 5.393, -10.223], [-4.739, 2.68, -10.197], [-6.16, 5.367, -10.17], [-7.814, 2.706, -10.163], [-6.208, 0.008, -10.165], [-3.042, 7.173, -9.722], [-4.636, -0.893, -9.708], [-7.768, -0.894, -9.699], [-3.193, 1.812, -9.674], [-1.579, 4.469, -9.647], [-6.269, 1.792, -9.632], [-7.722, 4.488, -9.622], [-4.637, 4.449, -9.608], [-3.094, 7.172, -7.802], [-4.643, -0.891, -7.792], [-7.782, -0.892, -7.786], [-3.116, 1.787, -7.787], [-1.564, 4.467, -7.758], [-6.23, 1.794, -7.737], [-7.754, 4.489, -7.731], [-4.644, 4.474, -7.727], [-6.214, -0.008, -7.188], [-3.095, -0.007, -7.185], [-7.764, -2.683, -7.182], [-6.2, 5.388, -7.167], [-1.562, 2.68, -7.168], [-3.101, 5.387, -7.164], [-7.776, 2.69, -7.159], [-4.669, 2.679, -7.157], [-6.212, -0.008, -5.282], [-7.77, 2.688, -5.265], [-3.103, -0.001, -5.284], [-4.658, 2.684, -5.266], [-6.208, 5.383, -5.27], [-0.003, 0.002, -5.279], [-1.557, 2.685, -5.274], [-3.103, 5.384, -5.27], [-7.765, -0.898, -4.682], [-1.555, 4.481, -4.677], [-4.658, -0.896, -4.681], [-6.215, 1.788, -4.682], [-7.765, 4.485, -4.683], [-3.104, 7.175, -4.678], [-3.107, 1.789, -4.677], [-4.657, 4.482, -4.68], [-7.765, -0.897, -2.781], [-1.553, 4.483, -2.781], [-4.659, -0.897, -2.781], [-6.212, 1.793, -2.781], [-7.765, 4.483, -2.781], [-3.106, 7.173, -2.781], [-3.106, 1.793, -2.781], [-4.659, 4.483, -2.781], [-6.212, 0.0, -2.193], [-7.765, 2.69, -2.193], [-3.106, 0.0, -2.193], [-4.659, 2.69, -2.193], [-6.212, 5.38, -2.193], [0.0, 0.0, -2.193], [-1.553, 2.69, -2.193], [-3.106, 5.38, -2.193], [-6.212, 0.0, -0.294], [-7.765, 2.69, -0.294], [-3.106, 0.0, -0.294], [-4.659, 2.69, -0.294], [-6.212, 5.38, -0.294], [0.0, 0.0, -0.294], [-1.553, 2.69, -0.294], [-3.106, 5.38, -0.294], [-7.765, -0.897, 0.294], [-1.553, 4.483, 0.294], [-4.659, -0.897, 0.294], [-6.212, 1.793, 0.294], [-7.765, 4.483, 0.294], [-3.106, 7.173, 0.294], [-3.106, 1.793, 0.294], [-4.659, 4.483, 0.294], [-7.765, -0.897, 2.193], [-1.553, 4.483, 2.193], [-4.659, -0.897, 2.193], [-6.212, 1.793, 2.193], [-7.765, 4.483, 2.193], [-3.106, 7.173, 2.193], [-3.106, 1.793, 2.193], [-4.659, 4.483, 2.193], [-6.212, 0.0, 2.781], [-7.765, 2.69, 2.781], [-3.106, 0.0, 2.781], [-4.659, 2.69, 2.781], [-6.212, 5.38, 2.781], [0.0, 0.0, 2.781], [-1.553, 2.69, 2.781], [-3.106, 5.38, 2.781], [-6.208, -0.001, 4.694], [-7.767, 2.693, 4.685], [-3.108, 0.0, 4.691], [-4.66, 2.693, 4.687], [-6.21, 5.379, 4.681], [0.004, -0.0, 4.688], [-1.555, 2.69, 4.693], [-3.11, 5.378, 4.688], [-7.764, -0.897, 5.262], [-1.554, 4.489, 5.263], [-4.656, -0.907, 5.27], [-6.214, 1.799, 5.26], [-7.756, 4.486, 5.266], [-3.104, 7.172, 5.257], [-3.113, 1.794, 5.265], [-4.666, 4.485, 5.271], [-3.098, 7.171, 7.162], [-6.219, 1.804, 7.164], [-1.557, 4.494, 7.178], [-7.744, 4.489, 7.179], [-7.762, -0.895, 7.181], [-3.116, 1.795, 7.184], [-4.675, 4.487, 7.189], [-4.65, -0.916, 7.194], [-6.198, 0.016, 7.712], [-1.558, 2.699, 7.713], [-3.093, -0.009, 7.729], [-9.305, 5.366, 7.727], [-3.123, 5.382, 7.742], [-4.677, 2.698, 7.756], [-7.765, 2.703, 7.754], [-6.212, 5.369, 7.809], [-1.559, 2.699, 9.626], [-6.172, 0.027, 9.617], [-9.292, 5.366, 9.634], [-3.076, -0.018, 9.649], [-3.159, 5.391, 9.651], [-7.788, 2.717, 9.669], [-4.699, 2.685, 9.675], [-6.216, 5.366, 9.821], [-7.697, -0.899, 10.118], [-3.158, 1.762, 10.191], [-1.581, 4.559, 10.233], [-4.652, -0.863, 10.243], [-3.088, 7.178, 10.285], [-6.249, 1.795, 10.31], [-4.625, 4.427, 10.414], [-7.816, 4.462, 10.43], [-1.486, 2.677, 11.614], [-6.167, 5.498, 12.083], [-6.684, 3.069, 12.387], [-2.855, 4.486, 12.387], [-7.186, 0.691, 12.438], [-4.022, -0.13, 12.423], [-7.75, -1.695, 12.417], [-2.146, 6.751, 12.427], [-3.51, 2.176, 12.545], [-4.207, 6.205, 13.416], [-2.007, 0.449, 13.492], [-4.824, 3.866, 13.514], [-7.982, 4.746, 13.509], [-8.603, 2.378, 13.538], [-5.869, -0.938, 13.57], [-5.367, 1.456, 13.656], [-1.452, 2.767, 13.797], [-6.094, 5.497, 14.733], [-2.852, 4.493, 14.811], [-2.226, 6.821, 14.806], [-3.95, -0.217, 14.841], [-7.816, -1.609, 14.85], [-6.698, 3.112, 14.848], [-7.26, 0.747, 14.914], [-3.419, 2.13, 14.937], [-5.342, 1.447, 16.121], [-8.652, 2.442, 16.041], [-1.451, 2.787, 16.167], [-4.777, 3.814, 16.046], [-8.032, 4.798, 16.014], [-4.171, 6.163, 16.0], [-5.887, -0.914, 16.064], [-2.011, 0.443, 16.044], [-6.717, 3.126, 17.302], [-2.215, 6.822, 17.265], [-2.827, 4.469, 17.286], [-6.108, 5.486, 17.253], [-7.828, -1.586, 17.305], [-3.955, -0.225, 17.298], [-7.275, 0.771, 17.363], [-3.398, 2.121, 17.357], [-8.043, 4.808, 18.512], [-1.998, 0.438, 18.517], [-4.162, 6.156, 18.473], [-5.896, -0.897, 18.529], [-1.437, 2.782, 18.608], [-5.352, 1.454, 18.584], [-8.652, 2.441, 18.523], [-4.781, 3.802, 18.51], [-7.81, -1.571, 19.778], [-3.394, 2.123, 19.773], [-3.952, -0.212, 19.74], [-7.28, 0.768, 19.862], [-2.832, 4.46, 19.74], [-6.736, 3.107, 19.769], [-2.209, 6.83, 19.732], [-6.11, 5.479, 19.72]]}, "structure_relaxed_in_r2scan": {"lattice_angstrom": [[-1.553, 8.069, 0.0], [-7.765, -2.69, 0.0], [3.58, -1.924, 35.621]], "species": ["Ni", "Ni", "Ni", "Ni", "Ni", "Ni", "Ni", "Ni", "Ni", "Ni", "Ni", "Ni", "Ni", "Ni", "Ni", "Ni", "Ni", "Ni", "Ni", "Ni", "Ni", "Ni", "Ni", "Ni", "N", "N", "N", "N", "N", "N", "N", "N", "Al", "Al", "Al", "Al", "Al", "Al", "Al", "Al", "N", "N", "N", "N", "N", "N", "N", "N", "Al", "Al", "Al", "Al", "Al", "Al", "Al", "Al", "N", "N", "N", "N", "N", "N", "N", "N", "Al", "Al", "Al", "Al", "Al", "Al", "Al", "Al", "N", "N", "N", "N", "N", "N", "N", "N", "Al", "Al", "Al", "Al", "Al", "Al", "Al", "Al", "N", "N", "N", "N", "N", "N", "N", "N", "Al", "Al", "Al", "Al", "Al", "Al", "Al", "Al", "N", "N", "N", "N", "N", "N", "N", "N", "Al", "Al", "Al", "Al", "Al", "Al", "Al", "Al", "N", "N", "N", "N", "N", "N", "N", "N", "Al", "Al", "Al", "Al", "Al", "Al", "Al", "Al", "N", "N", "N", "N", "N", "N", "N", "N", "Al", "Al", "Al", "Al", "Al", "Al", "Al", "Al", "N", "N", "N", "N", "N", "N", "N", "N", "Al", "Al", "Al", "Al", "Al", "Al", "Al", "Al", "Ni", "Ni", "Ni", "Ni", "Ni", "Ni", "Ni", "Ni", "Ni", "Ni", "Ni", "Ni", "Ni", "Ni", "Ni", "Ni", "Ni", "Ni", "Ni", "Ni", "Ni", "Ni", "Ni", "Ni", "Ni", "Ni", "Ni", "Ni", "Ni", "Ni", "Ni", "Ni", "Ni", "Ni", "Ni", "Ni", "Ni", "Ni", "Ni", "Ni", "Ni", "Ni", "Ni", "Ni", "Ni", "Ni", "Ni", "Ni", "Ni", "Ni", "Ni", "Ni", "Ni", "Ni", "Ni", "Ni", "Ni"], "cartesian_positions_angstrom": [[-6.196, 0.038, -14.574], [-8.384, 5.688, -14.532], [-5.568, 2.402, -14.511], [-1.695, 3.7, -14.493], [-4.47, 7.054, -14.48], [-2.292, 1.33, -14.478], [-1.205, 6.008, -14.392], [-4.98, 4.745, -14.356], [-7.002, 4.041, -13.334], [-4.958, -1.592, -13.366], [-7.467, 1.672, -13.317], [-8.086, -0.734, -13.329], [-4.278, 0.767, -13.318], [-3.592, 3.071, -13.256], [-2.533, 7.642, -13.242], [-3.159, 5.352, -12.359], [-1.558, 3.528, -12.08], [-3.097, -0.819, -12.07], [-6.19, 0.046, -12.08], [-5.481, 2.56, -12.026], [-8.435, 5.628, -12.017], [-5.502, 5.02, -11.928], [-8.6, 3.155, -11.891], [-2.159, 1.304, -11.897], [-3.05, 0.025, -10.297], [-1.601, 2.659, -10.291], [-3.103, 5.375, -10.293], [-9.237, 5.388, -10.23], [-4.743, 2.687, -10.202], [-6.159, 5.377, -10.156], [-7.811, 2.706, -10.156], [-6.212, 0.008, -10.181], [-3.041, 7.173, -9.73], [-4.642, -0.884, -9.698], [-7.768, -0.896, -9.698], [-3.193, 1.814, -9.665], [-1.582, 4.473, -9.652], [-6.268, 1.79, -9.628], [-7.716, 4.488, -9.614], [-4.621, 4.462, -9.623], [-3.092, 7.17, -7.798], [-4.646, -0.888, -7.775], [-7.78, -0.892, -7.776], [-3.118, 1.79, -7.772], [-1.567, 4.471, -7.755], [-6.228, 1.792, -7.728], [-7.751, 4.49, -7.72], [-4.636, 4.478, -7.73], [-6.214, -0.007, -7.184], [-3.094, -0.006, -7.188], [-7.763, -2.684, -7.183], [-6.195, 5.389, -7.172], [-1.561, 2.682, -7.171], [-3.099, 5.389, -7.162], [-7.775, 2.689, -7.163], [-4.668, 2.683, -7.159], [-6.211, -0.007, -5.274], [-7.77, 2.688, -5.262], [-3.1, -0.001, -5.28], [-4.659, 2.687, -5.262], [-6.206, 5.383, -5.267], [-0.003, 0.003, -5.275], [-1.556, 2.688, -5.27], [-3.102, 5.385, -5.264], [-7.765, -0.897, -4.684], [-1.554, 4.482, -4.68], [-4.656, -0.896, -4.685], [-6.215, 1.789, -4.686], [-7.764, 4.486, -4.689], [-3.103, 7.176, -4.681], [-3.106, 1.79, -4.682], [-4.657, 4.484, -4.683], [-7.765, -0.897, -2.781], [-1.553, 4.483, -2.781], [-4.659, -0.897, -2.781], [-6.212, 1.793, -2.781], [-7.765, 4.483, -2.781], [-3.106, 7.173, -2.781], [-3.106, 1.793, -2.781], [-4.659, 4.483, -2.781], [-6.212, 0.0, -2.193], [-7.765, 2.69, -2.193], [-3.106, 0.0, -2.193], [-4.659, 2.69, -2.193], [-6.212, 5.38, -2.193], [0.0, 0.0, -2.193], [-1.553, 2.69, -2.193], [-3.106, 5.38, -2.193], [-6.212, 0.0, -0.294], [-7.765, 2.69, -0.294], [-3.106, 0.0, -0.294], [-4.659, 2.69, -0.294], [-6.212, 5.38, -0.294], [0.0, 0.0, -0.294], [-1.553, 2.69, -0.294], [-3.106, 5.38, -0.294], [-7.765, -0.897, 0.294], [-1.553, 4.483, 0.294], [-4.659, -0.897, 0.294], [-6.212, 1.793, 0.294], [-7.765, 4.483, 0.294], [-3.106, 7.173, 0.294], [-3.106, 1.793, 0.294], [-4.659, 4.483, 0.294], [-7.765, -0.897, 2.193], [-1.553, 4.483, 2.193], [-4.659, -0.897, 2.193], [-6.212, 1.793, 2.193], [-7.765, 4.483, 2.193], [-3.106, 7.173, 2.193], [-3.106, 1.793, 2.193], [-4.659, 4.483, 2.193], [-6.212, 0.0, 2.781], [-7.765, 2.69, 2.781], [-3.106, 0.0, 2.781], [-4.659, 2.69, 2.781], [-6.212, 5.38, 2.781], [0.0, 0.0, 2.781], [-1.553, 2.69, 2.781], [-3.106, 5.38, 2.781], [-6.208, -0.001, 4.688], [-7.767, 2.693, 4.681], [-3.107, 0.001, 4.687], [-4.66, 2.692, 4.683], [-6.21, 5.381, 4.677], [0.005, 0.001, 4.684], [-1.554, 2.69, 4.688], [-3.11, 5.379, 4.683], [-7.762, -0.896, 5.267], [-1.555, 4.487, 5.263], [-4.655, -0.905, 5.274], [-6.214, 1.797, 5.262], [-7.755, 4.486, 5.267], [-3.103, 7.174, 5.259], [-3.111, 1.795, 5.268], [-4.667, 4.485, 5.271], [-3.095, 7.174, 7.156], [-6.22, 1.8, 7.159], [-1.561, 4.491, 7.166], [-7.744, 4.49, 7.169], [-7.759, -0.894, 7.176], [-3.116, 1.795, 7.177], [-4.677, 4.485, 7.177], [-4.649, -0.912, 7.186], [-6.196, 0.015, 7.736], [-1.556, 2.697, 7.732], [-3.091, -0.008, 7.744], [-9.301, 5.367, 7.74], [-3.125, 5.382, 7.743], [-4.679, 2.696, 7.763], [-7.769, 2.701, 7.753], [-6.212, 5.372, 7.817], [-1.557, 2.696, 9.621], [-6.166, 0.025, 9.632], [-9.276, 5.365, 9.634], [-3.069, -0.016, 9.647], [-3.162, 5.394, 9.633], [-7.796, 2.714, 9.648], [-4.704, 2.684, 9.665], [-6.212, 5.372, 9.794], [-7.692, -0.905, 10.148], [-3.165, 1.764, 10.206], [-1.592, 4.569, 10.236], [-4.638, -0.864, 10.275], [-3.073, 7.176, 10.29], [-6.263, 1.807, 10.324], [-4.629, 4.432, 10.394], [-7.789, 4.453, 10.415], [-1.49, 2.695, 11.608], [-6.122, 5.483, 12.281], [-6.679, 3.073, 12.452], [-2.873, 4.48, 12.458], [-7.211, 0.706, 12.505], [-4.007, -0.173, 12.491], [-7.78, -1.657, 12.512], [-2.189, 6.776, 12.486], [-3.479, 2.147, 12.608], [-4.187, 6.188, 13.56], [-2.018, 0.428, 13.61], [-4.8, 3.833, 13.617], [-8.009, 4.747, 13.583], [-8.615, 2.4, 13.6], [-5.882, -0.933, 13.651], [-5.364, 1.448, 13.72], [-1.445, 2.763, 13.812], [-6.104, 5.481, 14.833], [-2.825, 4.471, 14.906], [-2.222, 6.814, 14.902], [-3.964, -0.233, 14.933], [-7.833, -1.602, 14.948], [-6.698, 3.112, 14.937], [-7.275, 0.755, 14.992], [-3.396, 2.111, 14.998], [-5.334, 1.438, 16.187], [-8.644, 2.445, 16.139], [-1.456, 2.785, 16.233], [-4.765, 3.8, 16.139], [-8.038, 4.793, 16.109], [-4.169, 6.15, 16.104], [-5.897, -0.92, 16.155], [-2.021, 0.427, 16.152], [-6.701, 3.119, 17.402], [-2.217, 6.814, 17.372], [-2.818, 4.463, 17.39], [-6.11, 5.478, 17.356], [-7.842, -1.589, 17.41], [-3.968, -0.234, 17.401], [-7.279, 0.767, 17.442], [-3.39, 2.109, 17.44], [-8.045, 4.802, 18.613], [-2.01, 0.429, 18.631], [-4.165, 6.148, 18.584], [-5.904, -0.901, 18.631], [-1.454, 2.782, 18.701], [-5.337, 1.445, 18.676], [-8.64, 2.438, 18.631], [-4.768, 3.795, 18.616], [-7.821, -1.572, 19.885], [-3.395, 2.117, 19.902], [-3.96, -0.224, 19.848], [-7.279, 0.764, 19.94], [-2.826, 4.462, 19.845], [-6.719, 3.099, 19.874], [-2.205, 6.825, 19.843], [-6.114, 5.476, 19.834]]}}, {"contact_face": "(111)", "contact_strains_percent": [-4.5, -4.5], "area_angstrom2": 33.4, "formula": "Al36N36Ni49", "electron_barrier_eV": 3.35, "hole_barrier_eV": 2.25, "interface_energy_J_per_m2": 2.26, "rough_electron_barrier_at_the_opposite_face_eV": 3.05, "k_mesh": [6, 6, 1], "largest_force_eV_per_angstrom": 0.112, "relaxation_settled": true, "thickest_mixed_layer_angstrom": 0.0, "contact_atoms": 49, "contact_atoms_over_3.6_angstrom_from_the_semiconductors": 35, "structure_from_the_learned_potential": {"lattice_angstrom": [[6.212, 0.0, 0.0], [-3.106, 5.38, 0.0], [-0.706, 1.948, 36.982]], "species": ["Ni", "Ni", "Ni", "Ni", "Ni", "Ni", "Ni", "Ni", "Ni", "Ni", "Ni", "Ni", "Ni", "Ni", "N", "N", "N", "N", "Al", "Al", "Al", "Al", "N", "N", "N", "N", "Al", "Al", "Al", "Al", "N", "N", "N", "N", "Al", "Al", "Al", "Al", "N", "N", "N", "N", "Al", "Al", "Al", "Al", "N", "N", "N", "N", "Al", "Al", "Al", "Al", "N", "N", "N", "N", "Al", "Al", "Al", "Al", "N", "N", "N", "N", "Al", "Al", "Al", "Al", "N", "N", "N", "N", "Al", "Al", "Al", "Al", "N", "N", "N", "N", "Al", "Al", "Al", "Al", "Ni", "Ni", "Ni", "Ni", "Ni", "Ni", "Ni", "Ni", "Ni", "Ni", "Ni", "Ni", "Ni", "Ni", "Ni", "Ni", "Ni", "Ni", "Ni", "Ni", "Ni", "Ni", "Ni", "Ni", "Ni", "Ni", "Ni", "Ni", "Ni", "Ni", "Ni", "Ni", "Ni", "Ni", "Ni"], "cartesian_positions_angstrom": [[3.097, 3.583, -14.148], [4.878, 2.031, -14.135], [0.864, 2.817, -14.135], [0.445, 0.52, -14.133], [2.66, 1.278, -14.093], [1.319, 5.114, -14.091], [-0.9, 4.357, -14.087], [3.598, 2.302, -12.105], [1.736, 3.788, -12.102], [-2.258, 4.66, -12.096], [5.337, 0.719, -12.055], [1.351, 1.578, -12.054], [-0.507, 3.075, -12.048], [-0.009, 5.376, -11.968], [1.563, 2.686, -10.294], [3.102, 5.365, -10.294], [4.655, 2.693, -10.293], [0.0, 5.376, -10.079], [0.001, 1.788, -9.696], [1.556, 4.476, -9.65], [3.107, 1.794, -9.649], [-1.556, 4.476, -9.648], [-0.0, 1.791, -7.798], [1.564, 4.473, -7.765], [3.108, 1.806, -7.764], [-1.566, 4.476, -7.764], [3.106, -0.001, -7.186], [1.552, 2.686, -7.163], [6.21, 0.0, -7.163], [-1.551, 2.689, -7.163], [-0.001, 0.002, -5.274], [-1.55, 2.687, -5.274], [3.106, -0.001, -5.286], [1.55, 2.686, -5.274], [1.551, 4.483, -4.678], [3.106, 1.79, -4.678], [-1.552, 4.483, -4.678], [-0.0, 1.792, -4.67], [1.553, 4.483, -2.781], [3.106, 1.793, -2.781], [-1.553, 4.483, -2.781], [0.0, 1.793, -2.781], [0.0, 0.0, -2.193], [-1.553, 2.69, -2.193], [3.106, 0.0, -2.193], [1.553, 2.69, -2.193], [0.0, 0.0, -0.294], [-1.553, 2.69, -0.294], [3.106, 0.0, -0.294], [1.553, 2.69, -0.294], [1.553, 4.483, 0.294], [3.106, 1.793, 0.294], [-1.553, 4.483, 0.294], [0.0, 1.793, 0.294], [1.553, 4.483, 2.193], [3.106, 1.793, 2.193], [-1.553, 4.483, 2.193], [0.0, 1.793, 2.193], [0.0, 0.0, 2.781], [-1.553, 2.69, 2.781], [3.106, 0.0, 2.781], [1.553, 2.69, 2.781], [0.0, 0.001, 4.684], [-1.553, 2.69, 4.684], [3.106, 0.0, 4.684], [1.553, 2.69, 4.684], [1.553, 4.484, 5.269], [3.106, 1.793, 5.27], [-1.554, 4.484, 5.27], [0.0, 1.794, 5.27], [1.554, 4.484, 7.174], [0.001, 1.797, 7.176], [3.108, 1.794, 7.176], [-1.554, 4.484, 7.176], [-1.553, 2.692, 7.754], [3.106, -0.0, 7.755], [1.555, 2.692, 7.756], [-0.002, 0.003, 7.756], [-0.006, 5.373, 9.669], [1.562, 2.69, 9.67], [-0.006, 0.008, 9.67], [4.657, 2.691, 9.675], [0.005, 1.808, 10.294], [3.113, 1.78, 10.294], [-1.57, 4.483, 10.294], [1.55, 4.483, 10.304], [4.614, 2.709, 12.466], [4.164, 0.405, 12.55], [0.622, 3.469, 12.557], [2.846, 4.25, 12.56], [2.388, 1.94, 12.636], [-1.15, 5.02, 12.644], [0.181, 1.164, 12.644], [1.506, 4.503, 14.616], [3.289, 2.971, 14.625], [5.046, 1.432, 14.625], [-0.711, 3.723, 14.627], [2.84, 0.663, 14.67], [1.06, 2.198, 14.67], [-2.486, 5.268, 14.674], [3.724, 1.689, 16.702], [-0.272, 2.453, 16.7], [-2.042, 3.99, 16.701], [5.495, 0.15, 16.69], [1.952, 3.225, 16.692], [0.175, 4.756, 16.69], [1.506, 0.918, 16.719], [4.61, 2.712, 18.753], [0.619, 3.479, 18.748], [-1.156, 5.017, 18.755], [0.172, 1.174, 18.754], [2.836, 4.249, 18.747], [4.166, 0.405, 18.747], [2.392, 1.944, 18.765], [-0.714, 3.737, 20.796], [1.505, 4.503, 20.798], [2.835, 0.665, 20.818], [1.062, 2.2, 20.818], [-2.487, 5.276, 20.803], [5.051, 1.432, 20.802], [3.278, 2.968, 20.816]]}, "structure_relaxed_in_r2scan": {"lattice_angstrom": [[6.212, 0.0, 0.0], [-3.106, 5.38, 0.0], [-0.709, 1.96, 37.117]], "species": ["Ni", "Ni", "Ni", "Ni", "Ni", "Ni", "Ni", "Ni", "Ni", "Ni", "Ni", "Ni", "Ni", "Ni", "N", "N", "N", "N", "Al", "Al", "Al", "Al", "N", "N", "N", "N", "Al", "Al", "Al", "Al", "N", "N", "N", "N", "Al", "Al", "Al", "Al", "N", "N", "N", "N", "Al", "Al", "Al", "Al", "N", "N", "N", "N", "Al", "Al", "Al", "Al", "N", "N", "N", "N", "Al", "Al", "Al", "Al", "N", "N", "N", "N", "Al", "Al", "Al", "Al", "N", "N", "N", "N", "Al", "Al", "Al", "Al", "N", "N", "N", "N", "Al", "Al", "Al", "Al", "Ni", "Ni", "Ni", "Ni", "Ni", "Ni", "Ni", "Ni", "Ni", "Ni", "Ni", "Ni", "Ni", "Ni", "Ni", "Ni", "Ni", "Ni", "Ni", "Ni", "Ni", "Ni", "Ni", "Ni", "Ni", "Ni", "Ni", "Ni", "Ni", "Ni", "Ni", "Ni", "Ni", "Ni", "Ni"], "cartesian_positions_angstrom": [[3.105, 3.584, -14.222], [4.884, 2.035, -14.202], [0.876, 2.818, -14.204], [0.451, 0.519, -14.202], [2.666, 1.278, -14.161], [1.328, 5.117, -14.158], [-0.89, 4.356, -14.161], [3.611, 2.311, -12.174], [1.749, 3.785, -12.174], [-2.253, 4.66, -12.176], [5.35, 0.72, -12.104], [1.359, 1.58, -12.11], [-0.496, 3.074, -12.109], [-0.0, 5.378, -12.027], [1.559, 2.689, -10.27], [3.101, 5.374, -10.27], [4.654, 2.695, -10.271], [-0.001, 5.379, -10.089], [-0.001, 1.794, -9.683], [1.553, 4.478, -9.651], [3.109, 1.795, -9.651], [-1.558, 4.485, -9.652], [-0.0, 1.793, -7.773], [1.562, 4.475, -7.748], [3.107, 1.805, -7.748], [-1.565, 4.478, -7.748], [3.105, -0.0, -7.189], [1.553, 2.689, -7.164], [6.21, 0.0, -7.164], [-1.553, 2.69, -7.164], [-0.0, 0.003, -5.266], [-1.551, 2.689, -5.266], [3.106, -0.0, -5.278], [1.551, 2.688, -5.266], [1.551, 4.484, -4.683], [3.106, 1.791, -4.683], [-1.552, 4.484, -4.683], [-0.0, 1.793, -4.676], [1.553, 4.483, -2.781], [3.106, 1.793, -2.781], [-1.553, 4.483, -2.781], [0.0, 1.793, -2.781], [0.0, 0.0, -2.193], [-1.553, 2.69, -2.193], [3.106, 0.0, -2.193], [1.553, 2.69, -2.193], [0.0, 0.0, -0.294], [-1.553, 2.69, -0.294], [3.106, 0.0, -0.294], [1.553, 2.69, -0.294], [1.553, 4.483, 0.294], [3.106, 1.793, 0.294], [-1.553, 4.483, 0.294], [0.0, 1.793, 0.294], [1.553, 4.483, 2.193], [3.106, 1.793, 2.193], [-1.553, 4.483, 2.193], [0.0, 1.793, 2.193], [0.0, 0.0, 2.781], [-1.553, 2.69, 2.781], [3.106, 0.0, 2.781], [1.553, 2.69, 2.781], [-0.001, 0.001, 4.676], [-1.554, 2.69, 4.676], [3.105, 0.0, 4.676], [1.552, 2.69, 4.676], [1.552, 4.484, 5.269], [3.105, 1.794, 5.27], [-1.554, 4.484, 5.27], [-0.001, 1.794, 5.27], [1.551, 4.484, 7.163], [-0.002, 1.795, 7.165], [3.105, 1.794, 7.165], [-1.556, 4.484, 7.165], [-1.555, 2.691, 7.758], [3.104, -0.0, 7.759], [1.552, 2.692, 7.759], [-0.004, 0.002, 7.76], [-0.006, 5.376, 9.655], [1.555, 2.691, 9.656], [-0.006, 0.006, 9.656], [4.655, 2.692, 9.66], [0.002, 1.806, 10.291], [3.109, 1.785, 10.29], [-1.567, 4.484, 10.29], [1.549, 4.485, 10.301], [4.616, 2.7, 12.532], [4.166, 0.395, 12.583], [0.624, 3.463, 12.582], [2.845, 4.241, 12.588], [2.39, 1.931, 12.656], [-1.15, 5.011, 12.661], [0.182, 1.158, 12.662], [1.508, 4.497, 14.644], [3.29, 2.964, 14.67], [5.051, 1.427, 14.668], [-0.71, 3.721, 14.668], [2.842, 0.656, 14.698], [1.063, 2.194, 14.699], [-2.486, 5.263, 14.699], [3.727, 1.687, 16.747], [-0.269, 2.453, 16.744], [-2.039, 3.988, 16.745], [5.499, 0.148, 16.728], [1.955, 3.223, 16.733], [0.178, 4.756, 16.73], [1.509, 0.917, 16.751], [4.612, 2.714, 18.808], [0.619, 3.481, 18.796], [-1.154, 5.018, 18.804], [0.174, 1.175, 18.798], [2.837, 4.251, 18.793], [4.169, 0.407, 18.793], [2.394, 1.945, 18.813], [-0.71, 3.744, 20.866], [1.508, 4.513, 20.854], [2.838, 0.673, 20.872], [1.067, 2.208, 20.87], [-2.485, 5.282, 20.857], [5.056, 1.439, 20.858], [3.281, 2.974, 20.873]]}}], "notes_on_the_results": {"notes": ["the learned potential has no spin; in r²SCAN the moments were started parallel, and some may have turned over; no other start was tried, though another order may lie lower, and the real crystal may be antiferromagnetic or nonmagnetic"]}, "run_times": ["structure search with the learned potential PET-MAD, 3 runs (121 to 225 atoms): 457 to 1,218 s each on 16 vCPUs (AMD EPYC).", "r²SCAN relaxation in our DFT code, 3 runs (121 to 225 atoms): 584 to 824 s each on 16 vCPUs (AMD EPYC).", "r²SCAN single point in our DFT code (210 atoms): 3,309 s on 60 vCPUs (Intel Xeon).", "r²SCAN single point in our DFT code (225 atoms): 776 s on 60 vCPUs (Intel Xeon).", "r²SCAN single point in our DFT code (121 atoms): 542 s on 16 vCPUs (AMD EPYC).", "r²SCAN relaxation of the bulk contact, strained and unstrained, in our DFT code, 3 runs (1 atoms): 36 to 119 s each on 4 vCPUs (AMD EPYC, Intel Xeon)."]}